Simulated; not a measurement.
{"formula": "Y2Si2O7", "space_group": "P2_1/m", "property": "Bader charges", "method": {"name": "r²SCAN, with Bader's analysis of the density", "program": "our DFT code", "known_error": "In our tests on over 100 crystals, our DFT code's and VASP's mean charges of an element differed by 0.01 e in the median, and by about 0.3 e at most, in perchlorates, where our DFT code's match a calculation with all the electrons."}, "notes": ["Sites are numbered by element in the order of the structure's list, and are given only where an element's atoms differ by 0.05 e or more.", "A Bader charge is not an oxidation state: in a salt it's usually smaller, and in an alloy it also counts how the atoms share the space.", "Our own script averages the atoms' charges, and gives any maximum of the density on a bond between two like atoms of a non-metal or metalloid to those atoms.", "The remaining notes are on the crystal's structure and ground state.", "A real form can lie above another if it is made at high pressure or temperature. DFT can also misrank two forms, as r²SCAN puts rutile above anatase, and hcp Co above bcc.", "The gap in r²SCAN is typically 20 to 30% too narrow, by our tests."], "caution": "The crystal's structure or ground state is in some doubt; see the notes after the results.", "structure": {"cell": {"a": 5.038, "b": 8.074, "c": 7.342, "beta": 108.82}, "sites": [["Y", "4f", 0.2296, 0.008, 0.2521], ["Si", "2e", 0.1532, 0.25, 0.5731], ["Si", "2e", 0.7131, 0.25, 0.1325], ["O", "2e", 0.428, 0.25, 0.1856], ["O", "2e", 0.9287, 0.25, 0.6871], ["O", "2e", 0.9897, 0.25, 0.3354], ["O", "4f", 0.2173, 0.5847, 0.9664], ["O", "4f", 0.3304, 0.0805, 0.5934]], "relaxed_in": "r²SCAN", "starting_structure": "a calculated one from the Materials Project"}, "values": {"mean_charges_e": {"Y": 2.33, "Si": 3.31, "O": -1.61}, "charges_of_unlike_sites_e": {"O1": -1.6, "O2": -1.61, "O3": -1.68, "O4": -1.59, "O5": -1.61}, "mean_basin_volumes_Å3": {"Y": 12.4, "Si": 2.9, "O": 15.8}}, "ground_state": {"method": "r²SCAN", "program": "our DFT code", "energy_above_hull_meV_per_atom": 6, "magnetic_order": "none"}, "notes_on_the_results": {"notes": ["The remaining notes are on the crystal's structure and ground state.", "The crystal lies 6 meV per atom above another structure of this formula, a measured one (COD 2013549) in space group C2/m."]}, "run_times": {"this_property": ["Our DFT code, r²SCAN single point with Bader charges (22 atoms, 144 k-points): 8 s on 16 vCPUs (AMD EPYC)."]}}